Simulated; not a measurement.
{"formula": "Zr2AgGe2", "space_group": "P4/mbm", "property": "optical response and colour of a metal", "method": {"name": "r²SCAN", "program": "dft", "known_error": "In our tests on 21 metals, its reflectance near 633 nm missed the measured one by 4 percentage points in the median, but by 19 to 28 in copper, TiN and AuAl₂, and in an earlier test by 38 in VN."}, "notes": ["The spectrum is that of independent particles, without local fields or spin–orbit coupling. The free electrons' damping isn't calculated, but taken as 0.1 eV. The transitions between bands are smeared by 0.1 eV, and their lifetimes, which would smooth peaks and dips, are left out.", "A reflectance is a flat surface's at normal incidence, and the colour is that of its mirror reflection in daylight. They and ε are means over polarisations. The film is free-standing and has that mean ε, and the sunlight is AM1.5G. The sphere is far smaller than the wavelength, and a value for a range is a mean over photon energy.", "r²SCAN puts the filled d bands of Ag too high, so any transitions from them begin too low, in a true metal by some tenths of an eV.", "The lowest plasmon is taken as the first energy at which ε₁ rises through zero with an ε₂ under 2, or under 5 if that zero is sharp. The strongest peak of energy loss can lie far higher. Over 8 eV ε₁ often grazes zero, so the plasmon can be many eV wide, and another zero could have counted. Its energy hasn't been tested against measurement."], "structure": {"cell": {"a": 6.903, "c": 3.894}, "sites": [["Zr", "4g", 0.178, 0.678, 0], ["Ag", "2b", 0, 0, 0.5], ["Ge", "4h", 0.3736, 0.8736, 0.5]], "relaxed_in": "r²SCAN", "starting_structure": "a calculated one from the Alexandria database"}, "values": {"unscreened_plasma_energy_of_free_electrons_eV": 2.59, "least_unscreened_plasma_energy_over_polarisations_eV": 1.9, "polarisation_of_plasmon_and_onset": "along c", "lowest_plasmon_eV": 16.26, "interband_onset_eV": null, "reflectance_percent": {"450 nm": 47, "550 nm": 47, "633 nm": 46, "650 nm": 46}, "permittivity_at_633_nm": {"ε1": 9.6, "ε2": 18}, "interband_ε2": {"0.5 eV": 42, "0.75 eV": 31, "1 eV": 25, "1.25 eV": 21, "1.5 eV": 18, "2 eV": 18, "3 eV": 16, "5 eV": 11}, "colour_CIELAB": {"L*": 74, "a*": 0, "b*": 0, "C*": 0}, "sunlight_absorbed_by_an_opaque_piece_percent": 51, "daylight_through_a_10_nm_film_percent": 24, "width_of_hyperbolic_range_eV": 0.0, "absorption_of_a_small_sphere_in_water_um2_per_um3": {"400 to 700 nm": 11, "700 to 1350 nm": 5.4}, "mean_interband_ε2_from_800_to_2500_nm": 26}, "ground_state": {"method": "r²SCAN", "program": "dft", "energy_above_hull_meV_per_atom": 112, "magnetic_order": "none"}, "notes_on_the_results": {"notes": ["The free electrons' plasma energy is 2.59 eV (1.9 across c and 3.6 along c). The plasmon is given for light polarised along c, where the crystal conducts best. That polarisation's ε₁ first rises through zero at 0.78 eV, but with an ε₂ of 21 that is too damped to count as a plasmon. The lowest zero that is sharp, or has little loss, is the plasmon at 16.26 eV.", "For light polarised along c, the ε₂ of the transitions between bands is already over 1 at 0.3 eV, the lowest energy that is looked at, so no onset is given. A clear window, in which it stays under 1 just above the plasmon, is looked for only where the plasmon lies under 5 eV.", "At 633 nm, depending on the polarisation, it reflects 49% across c and 41% along c, a contrast of 7 points by the unrounded values.", "The absorption of a small sphere of it in water has no strong, clear peak between 0.5 and 5 eV, but rises to 47 μm² per μm³ by 5 eV. The sphere's plasmon needs ε₁ near −3.5 and a small ε₂.", "From 0.3 eV, the lowest energy that is looked at, to 0.78 eV, ε₁ is negative for one polarisation and positive for another, and that is the widest of several such stretches. But to count as hyperbolic it has to be larger in size than ε₂ in both, and no such range is 0.05 eV wide. Within that stretch it comes nearest at 0.45 eV, where ε is 20 + 56i across c and −34 + 36i along c."]}, "run_times": {"this_property": ["r²SCAN single point with independent-particle optics (10 atoms, 350 k-points, 175-point k-mesh for the optics, 147 bands, k·p interpolation between the k-points): 92 s on 4 vCPUs (Intel Xeon)."]}}